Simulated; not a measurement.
{"step": "H2* → 2 H*", "covered_by": "Si*, 14 in the cell, or 13.4 a nm²", "face": "δ-Ni₂Si(100)", "about": "Part of a network of reactions for the thermal atomic layer deposition of Ni2Si on itself. The slab was cut from the crystal at rev-vdW-DF2's lattice (a = 5.016, b = 3.715, c = 7.040 Å), and is 6.9 Å thick, with its lowest 44% of atoms held and Ni outermost. In rev-vdW-DF2 it had the lowest surface energy, by only 1 to 3%, of 57 endings of 9 low-index faces that aren't polar, each in its smallest cell, at chemical potentials midway between those of the film's equilibria with its two neighbouring solids. In rev-vdW-DF2's tests of this slab with Cl, CO and an adatom, a finer k-mesh than the energies' moved an energy of adsorption by up to 0.007 eV (0.5%), a wider cell (where the site was the same) by 0.009 eV (0.7%), and more held layers by 0.07 eV (5.0%), where the percentages are of those energies' mean size. The film is taken to be this form of the crystal, though it may grow in another, or be amorphous.", "method": "Plane-wave PAW DFT in our DFT code. rev-vdW-DF2 made the structures and vibrations, from starts that learned potentials proposed, and r²SCAN+rVV10, optB88-vdW and RPBE are single points on those structures. optB88-vdW is close kin to rev-vdW-DF2, so their agreement shows little. RPBE has no dispersion, so it binds large fragments too weakly, to the slab and to each other. A star marks what is adsorbed. Energies are electronic, with no zero-point energy unless they say so. PET-MAD ran with D3 dispersion. The slab is Ni48Si24, with its lowest 32 atoms held, in a cell of 1.05 nm² by 25 Å, with a dipole correction. Its k-mesh is 2×2 shifted for structures and 3×3 for energies, which are extrapolated from a Gaussian smearing of 0.2 eV. Each energy had a search for lower electronic states. rev-vdW-DF2's also tested for a magnet, and the other methods have spin only where it found one. In a bond or a structure the slab's atoms are marked (s) and the layer's (l), and z is from the slab's highest atom under the layer alone. Atoms count as bonded within 1.22 times the sum of their covalent radii plus 0.1 Å, and hollows of different stacking aren't told apart. Wavenumbers are with the slab held still, so by the reduced mass the stretch of a bond to one of its atoms is too low, by up to about half where that atom is much the lighter. The layer is held still too, so the stretch of a heavy atom's bond to one of its light atoms can be several times too low. The layer serves as the surface. Its atoms stay near their places in the lowest arrangement found in which all touch the slab, and none of the slab's moves by over about 1.8 Å. Each energy is taken against that layer alone. Whatever the equation names is added to the whole layer. Whether such a layer would form, or last at a process's temperature, isn't tested here. Each reactant and product is at its lowest found, in a cell of its own with the whole layer. But H2* was sought by landing the free molecule, so a lower form may lie behind a barrier. A path may pass through such a form, and the values still count from the given one.", "the_layer_alone_in_rev-vdW-DF2": {"copies_by_their_bonds": {"Si to 2 Ni": 4, "Si to 3 Ni and 2 Si": 4, "Si to 2 Ni and 1 Si": 2, "Si to 3 Ni and 1 Si": 2, "Si to 1 Ni": 2}, "contacts_of_bonding_length_between_copies": {"Si–Si": 18}}, "search": "The learned potential PET-MAD began 18 scans and 40 guesses with the bonds half made, and refined the lowest. DFT tried 3 of its lowest paths, and a lower one may exist. Moves between sites are taken to be faster than the step.", "known_errors": ["Against 15 barriers of small molecules on Ru, Rh, Ir and NiAl, derived from measurements (three are those of functionals that match molecular beams, one of them RPBE), the mean absolute error was 0.41 eV (46% of the mean size) in rev-vdW-DF2, 0.50 (55%) in r²SCAN+rVV10, 0.35 (39%) in optB88-vdW and 0.16 (18%) in RPBE. On average rev-vdW-DF2 put the 7 from the gas 0.56 eV (77%) too low, the 5 splittings on the surface 0.29 eV (31%) too low and the 3 recombinations 0.28 eV (22%) too high. In rev-vdW-DF2, 29 differences between them of over 0.2 eV (0.87 on average) were 58% off, and 86% had the right sign. So rev-vdW-DF2 missed our pass mark (0.2 eV and 25%, with differences under 50% off and 85% right in sign). RPBE met it. Trends between faces are barely tested. No measured case had a halogen, a precursor or a large ligand, or was on Mo or a silicide.", "That check is of clean faces. Among spectators only two values were checked, water's binding among O on Ru and CO's barrier to burning among O on Rh (with 0.44 of a layer, against the measured 0.5), and the mean absolute error was 0.18 eV (20% of the mean size) in rev-vdW-DF2, 0.33 (37%) in r²SCAN+rVV10, 0.18 (21%) in optB88-vdW and 0.27 (30%) in RPBE. These are too few for a pass.", "A lower arrangement may exist. A fragment that is no step's reactant has seldom had such a start.", "Of 161 random states and tops on covered faces, a search twice as long from another seed found one lower by over 0.1 eV for 29 (18%), by 1.12 eV at most, and only a higher one for 25. It found one for 1 of the 2 that had none.", "In 14 random cases with no spin in the narrower cells, VASP's r²SCAN+rVV10 gave the saddles' heights over their two ends within 0.008 eV of this program's on average (1.0% of their mean size), and 0.04 eV at worst."], "outcome": "The top is a saddle that was converged on DFT's forces, with a negative curvature along its mode. DFT relaxations from its two sides gave the structures before and after it. Those could stop at 0.05 eV/Å, so either may be a shelf and no true minimum.", "top_above_the_reactants_eV": {"covered": {"rev-vdW-DF2": 0.75, "r²SCAN+rVV10": 0.66, "optB88-vdW": 0.86, "RPBE": 0.82, "range": "0.20 eV, 26% of their mean size (0.20 eV without RPBE)"}, "clean": {"rev-vdW-DF2": 0.44, "r²SCAN+rVV10": 0.41, "optB88-vdW": 0.48, "RPBE": 0.48}}, "top_above_the_free_molecule_eV": {"covered": {"rev-vdW-DF2": 0.67, "r²SCAN+rVV10": 0.58, "optB88-vdW": 0.76, "RPBE": 0.85, "range": "0.27 eV, 38% of their mean size (0.18 eV without RPBE)", "signs": "agree"}, "clean": {"rev-vdW-DF2": -0.14, "r²SCAN+rVV10": -0.32, "optB88-vdW": -0.04, "RPBE": 0.1}}, "top_above_the_products_eV": {"covered": {"rev-vdW-DF2": 2.01, "r²SCAN+rVV10": 2.51, "optB88-vdW": 2.03, "RPBE": 2.11, "range": "0.50 eV, 23% of their mean size (0.50 eV without RPBE)"}, "clean": {"rev-vdW-DF2": 0.4, "r²SCAN+rVV10": 0.37, "optB88-vdW": 0.4, "RPBE": 0.47}}, "reaction_energy_eV": {"covered": {"rev-vdW-DF2": -1.25, "r²SCAN+rVV10": -1.85, "optB88-vdW": -1.16, "RPBE": -1.29, "range": "0.69 eV, 50% of their mean size (0.69 eV without RPBE)", "signs": "agree"}, "clean": {"rev-vdW-DF2": 0.04, "r²SCAN+rVV10": 0.05, "optB88-vdW": 0.09, "RPBE": 0.01}}, "rise_of_the_top_from_the_clean_face_eV": {"rev-vdW-DF2": 0.81, "r²SCAN+rVV10": 0.9, "optB88-vdW": 0.8, "RPBE": 0.75, "range": "0.15 eV, 18% of their mean size (0.10 eV without RPBE)", "signs": "agree"}, "rates": {"about": "By transition-state theory, at kT/h over the highest in free energy of the top and the two sides, with no tunnelling, diffusion or count of equivalent paths. Where two fragments meet, a constant is per site, and is to be multiplied by both coverages. The adsorbate's atoms vibrate harmonically on a rigid slab, with imaginary modes and those under 50 cm⁻¹ raised to that, which understates the entropy of what is loosely bound. They leave out the layer's own vibrations and the entropy of its arrangements.", "°C": [200, 300, 400], "forward": {"rev-vdW-DF2_zero_point_change_to_the_top_eV": -0.05, "rev-vdW-DF2_prefactor_over_the_top_at_300_°C_per_s": "2.3e+10", "log10_rate_constant_per_s": {"rev-vdW-DF2": [3.0, 4.2, 5.0], "r²SCAN+rVV10": [4.0, 5.0, 5.7], "optB88-vdW": [1.9, 3.2, 4.2], "RPBE": [2.3, 3.6, 4.5], "range": [2.1, 1.8, 1.5], "range_without_RPBE": [2.1, 1.8, 1.5]}}, "backward": {"rev-vdW-DF2_zero_point_change_to_the_top_eV": -0.14, "rev-vdW-DF2_prefactor_over_the_top_at_300_°C_per_s": "9.5e+12", "log10_rate_constant_per_s": {"rev-vdW-DF2": [-7.0, -3.5, -1.0], "r²SCAN+rVV10": [-12.3, -7.9, -4.7], "optB88-vdW": [-7.2, -3.6, -1.1], "RPBE": [-8.0, -4.3, -1.7], "range": [5.3, 4.4, 3.7], "range_without_RPBE": [5.3, 4.4, 3.7]}}, "from_the_gas": {"about": "Of an ideal gas that is trapped at every collision, and then either leaves or takes this step, on 15 sites a nm².", "collisions_per_site_and_s_at_10_Pa": [57000.0, 52000.0, 48000.0], "log10_chance_per_collision": {"rev-vdW-DF2": [-8.5, -7.3, -6.5], "r²SCAN+rVV10": [-7.5, -6.5, -5.8], "optB88-vdW": [-9.5, -8.1, -7.2], "RPBE": [-10.4, -8.9, -7.8], "range": [2.9, 2.4, 2.0], "range_without_RPBE": [2.0, 1.6, 1.4]}}}, "in_rev-vdW-DF2": {"apart": {"H2*": "no bond to the slab", "H*": "H to 1 Si"}, "along_the_path": {"before": {"eV_against_the_top_on_the_structures_mesh": -0.75, "parting_H1–H2_Å": 0.75, "bonded": "no bond to the slab"}, "top": {"eV_against_the_top_on_the_structures_mesh": 0.0, "parting_H1–H2_Å": 1.0, "bonded": "H to 1 Si (×2)"}, "after": {"eV_against_the_top_on_the_structures_mesh": -1.42, "parting_H1–H2_Å": 4.22, "bonded": "H to 1 Si (×2)"}}, "at_the_top": {"bonds_to_the_slab_Å": {"H1–Si(l)": [1.73], "H2–Si(l)": [1.89]}, "own_bonds_Å": {"H1–H2": 1.0}, "bader_charge_e": -0.36, "bader_charges_e": {"H1": -0.27, "H2": -0.1}, "work_function_eV": {"the_layer_alone": 4.92, "with_it": 4.8}, "wavenumbers_cm-1": "726i 434 665 784 927 1262", "structure_Å": "H1 0.00 0.00 2.48; H2 -0.52 0.81 2.21; Si(l) 0.80 -1.23 1.57; Si(l) -1.85 1.95 1.50"}}, "notes": ["H2* is bound differently on the clean face (H to 1 Ni (×2)), so the two faces' values are of unlike states."], "notes_on_the_results": {"doubts": ["H* moves an atom of the slab or the layer by 0.86 Å, so it doesn't simply lie on the face as that was cut."]}, "run_times": ["a search for a fragment's layers with the learned potential PET-MAD (97 atoms): 3,870 s on 16 vCPUs (AMD EPYC).", "anneals by molecular dynamics, and relaxations with a learned potential, and not DFT (86 atoms): 100 s on one shared H100.", "relaxations with a learned potential, and not DFT (86 atoms): 1 s on one shared H100.", "rev-vdW-DF2 relaxation of a slab in our DFT code, 5 runs (86 atoms): 56 to 108 s each on 16 vCPUs (AMD EPYC, Intel Xeon).", "rev-vdW-DF2 single point on a slab in our DFT code, with a search for lower electronic states, 4 runs (86 to 88 atoms): 45 to 583 s each on 16 vCPUs (AMD EPYC, Intel Xeon).", "a search for a fragment's poses with the learned potential PET-MAD (88 atoms): 290 s on 16 vCPUs (Intel Xeon).", "a search for a step's saddles with the learned potential PET-MAD (88 atoms): 972 s on 16 vCPUs (Intel Xeon).", "rev-vdW-DF2 search for a saddle and its ends in our DFT code, with the learned potential PET-MAD choosing the steps (88 atoms): 749 s on 16 vCPUs (AMD EPYC).", "r²SCAN+rVV10 single point on a slab in our DFT code, with a search for lower electronic states, 2 runs (86 to 88 atoms): 115 to 298 s each on 16 vCPUs (AMD EPYC).", "optB88-vdW single point on a slab in our DFT code, with a search for lower electronic states, 2 runs (86 to 88 atoms): 46 to 66 s each on 16 vCPUs (AMD EPYC, Intel Xeon).", "RPBE single point on a slab in our DFT code, with a search for lower electronic states, 2 runs (86 to 88 atoms): 52 to 58 s each on 16 vCPUs (AMD EPYC).", "rev-vdW-DF2 force constants of an adsorbate by finite differences in our DFT code (88 atoms): 316 s on 16 vCPUs (Intel Xeon)."]}